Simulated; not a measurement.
{"formula": "AlTi2O4", "space_group": "I-4", "property": "vacancy", "of": {"defect": "Al vacancy", "charge": 0}, "method": {"name": "r²SCAN+U (U = 1.4 eV on Ti) supercell, relaxed in a fixed cell", "program": "dft", "known_error": ""}, "notes": ["Only the neutral defect was calculated, though in a crystal with a gap a charged one may cost less.", "An element's sites are numbered in the order in which the structure lists them.", "The remaining notes are on the crystal's structure and ground state.", "r²SCAN+U can choose the wrong magnetic order, or give one to a crystal that really has none.", "A U can give moments to a compound with one d electron that really has none, as it does the metal SrVO₃, and VO₂, whose ions really pair.", "With a U, an order of the d orbitals can distort a crystal far more than it really does."], "caution": "Some of these results are doubtful; see the notes after them.", "values": {"formation_energy_with_its_atom_put_in_its_element_eV": null, "element_as": null, "change_of_net_moment_muB": null}, "structure": {"cell": {"a": 5.915, "c": 8.44}, "sites": [["Al", "2a", 0, 0, 0], ["Al", "2c", 0, 0.5, 0.25], ["Ti", "8g", 0.0006, 0.2431, 0.6255], ["O", "8g", 0.0073, 0.2463, 0.8763], ["O", "8g", 0.0078, 0.7417, 0.3744]], "relaxed_in": "r²SCAN+U (U = 1.4 eV on Ti)", "starting_structure": "a calculated one from the Open Quantum Materials Database"}, "ground_state": {"method": "r²SCAN+U", "program": "dft", "energy_above_hull_meV_per_atom": 12, "magnetic_order": "antiferromagnetic"}, "notes_on_the_results": {"notes": ["Those differ slightly, which adds to the error of any difference between the runs, and can by itself fail a check.", "Its energy isn't settled. The crystal itself has a lower form, into which the defect lets it relax. With the atom put back, the supercell of 112 atoms relaxes to 3 meV per atom under the crystal, or 0.31 eV in all. There O has moved furthest, by 0.18 Å, and to within 0.1 Å the space group is P1. It changes how the orbitals are filled over 5.4 Å away, so the supercell has left the crystal's state. In a supercell of 112 atoms that repeats every 11.8 Å, the calculation gave 1.52 eV for the vacancy on Al1, against fcc Al (space group Fm-3m). The vacancy is set against the supercell relaxed without it, which lies 0.31 eV under the undistorted crystal. The cell's net moment changed by 1.00 μB. A lone vacancy's energy in this crystal may be very different, so nothing here counts as a value. A learned potential (PET-OMat) gave DFT its first guess. Three further starting structures for DFT, on one of the sites, had a new bond between two of the vacancy's anions, or one anion moved into the empty site. Those gave no clearly lower form.", "The remaining notes are on the crystal's structure and ground state.", "The crystal's structure is within 0.1 Å of space group Fd-3m.", "The crystal's relaxation began in space group Fd-3m with 14 atoms in the primitive cell, and didn't keep that symmetry.", "Learned potentials relaxed some other structures of this formula and put them higher, and DFT didn't calculate them, so one may still be lower.", "The lowest calculated mixture of competing phases rests on the fitted energy of Ti, with which that metal's compounds are usually off by 0.1 eV for each of its atoms, and seldom by over 0.3. Alloys and other metal-rich compounds of Ti are left out in r²SCAN+U, and one of them might lower the mixture."]}, "run_times": {"this_property": ["The learned potential PET-OMat, relaxations of a supercell with a vacancy (111 atoms, 2 defect positions): 3.1 min on 16 vCPUs (AMD EPYC).", "r²SCAN+U relaxation in a fixed cell, 21 runs (2×2×2 k-mesh, spin-polarised): from 6.8 min (111 atoms, 28 steps) to 42 min (111 atoms, 47 steps) on 16 vCPUs, summing to 7.1 h.", "r²SCAN+U single point, 6 runs (spin-polarised): from 8 s (28 atoms, 32 k-points) to 22 min (112 atoms, 48 k-points) on 16 vCPUs, summing to 50 min.", "r²SCAN+U relaxation in a fixed cell, with its SCF unconverged, 3 runs (111 atoms, 2×2×2 k-mesh, spin-polarised): 7.7 to 11 min each on 16 vCPUs (AMD EPYC), summing to 29 min.", "r²SCAN+U relaxation in a fixed cell, unfinished (111 atoms, 2×2×2 k-mesh, spin-polarised): 5.0 h on 32 vCPUs (AMD EPYC).", "r²SCAN+U relaxation in a fixed cell (111 atoms, 2×2×2 k-mesh, spin-polarised, 19 steps): 4.5 h on 32 vCPUs (Intel Xeon).", "r²SCAN+U relaxation in a fixed cell, 2 runs (111 atoms, 2×2×2 k-mesh, spin-polarised): 32 min (13 steps) and 67 min (20 steps) on 16 vCPUs (AMD EPYC).", "Together these used 465 vCPU-hours.", "Its runs, timed or not, include those on the perfect crystal, but not any shared ones behind its element's energy."]}}